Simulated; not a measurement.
{"material": "A free film of antipolar orthorhombic (Pbca) HfO2 with (011) faces, 8 layers of cations thick, at its crystal's own lattice, with 3 × (H2O taken up) on each face of the cell", "series": ["A free film of antipolar orthorhombic (Pbca) HfO2 with (011) faces, 8 layers of cations thick, at its crystal's own lattice, with both faces ended alike. What changes is the ending.", "A free film of a compound in the phase antipolar orthorhombic (Pbca) with (011) faces, 8 layers of cations thick, at its crystal's own lattice, with 3 × (H2O taken up) on each face of the cell. What changes is the compound.", "A free film of antipolar orthorhombic (Pbca) HfO2 with (011) faces, 8 layers of cations thick, at its crystal's own lattice, with n × (H2O taken up) on each face of the cell. What changes is the number n."], "method": "Plane-wave PAW DFT in VASP 6.6.1, with static nuclei and a 600 eV cutoff, on a neutral periodic film of Hf32O70H12 with 14 Å of vacuum and a dipole correction. It was cut from the crystal's r²SCAN+rVV10 structure (indexed on a cell of 9.976, 5.215 and 5.042 Å at 90.0°, 90.0° and 90.0°), with a face of 7.254 × 9.976 Å at 90.0°. Energies are on a 1×1 k-mesh that is shifted off Γ. Levels are on a 2×2 one with Γ, which can miss a band's edge, and so are HSE06's energies, as differences from r²SCAN+rVV10's. One-shot HSE06 is HSE06's energy and levels on r²SCAN+rVV10's orbitals, without self-consistency. There is no vibrational energy, substrate or electrode. The learned potential PET-MAD, with an electrostatic term of ours, relaxed 1404 arrangements of a face on 3 cuts of the crystal, with the inside held, and then 96 whole films. It also relaxed 2 starts made from the forms that like films take at another thickness or strain, in a smaller cell or in a like compound. With steps from PET-MAD, r²SCAN+rVV10 relaxed 3 structures, and this is the lowest that keeps the phase. The others ended +0.02 and +0.03 eV from it. No larger cell was searched, and no other phase unless this film or a like one fell into it. Every atom was free, with no symmetry. The other functionals' values are single points on that structure and on its crystal's. By our own marks, a film keeps its phase if at most a twentieth of its middle layers' bonds break, as few are new, and as vectors they lie within 0.35 Å of the crystal's on average. A bond that moves by over 1.2 Å counts as broken.", "known_errors": ["r²SCAN+rVV10's adsorption energies of water, with no vibrations, against 10 heats measured on oxides' powders: 39% off on average (our mark is 25%), and 10 are too large in size; the changes between them are 59% off (mark 50%), and 26 of 33 go the right way. This missed our marks.", "r²SCAN+rVV10's adsorption energies of water and ammonia, with no vibrations, against 6 from thermal desorption off single faces of TiO2 and MgO: 24% off on average (our mark is 25%), and 5 are too large in size; the changes between them are 40% off (mark 50%), and 6 of 6 go the right way. This met our marks.", "r²SCAN+rVV10's surface energies with water, against 7 measured on powders: 62% off on average (our mark is 25%), and 0 are too large in size; the changes between them are 92% off (mark 50%), and 13 of 17 go the right way. This missed our marks.", "The crystals' ionisation energies in HSE06, one-shot or self-consistent, against 9 from photoemission on oxides and GaN: 7% off on average (our mark is 10%), and 3 are too large in size; the changes between them are 71% off (mark 50%), and 24 of 27 go the right way. This missed our marks.", "A search with twice the effort, from another seed, found a lower form, by over 0.02 J/m², in 3 of 34 films with an ending or moved ions that keep their phase. The largest gain was 0.09 J/m², or 8% of their mean surface energy.", "The records give the forms so found, but a film with no such start may have missed as much.", "With hydrogen on the faces, the levels depend on which of several nearly tied arrangements is lowest. In 33 of our first 94 watered films with several forms, those within 0.1 eV of each other differed by over 0.5 eV in the vacuum's step, and by up to 1.9 eV, or 30% of an ionisation energy.", "In PBEsol, Quantum ESPRESSO's energies for each area differ from VASP's by 1.1% on average, in 82 of our bare films.", "On average over the 348 of our bare HfO2 films that had both, one-shot HSE06 differs from self-consistent HSE06 by 0.3% in the energy for each area, +0.05 eV (+0.6%) in the ionisation energy and +0.13 eV (+2.5%) in the gap.", "Another code, our DFT code, with its own PAW files, puts the polar, antipolar and tetragonal crystals' r²SCAN+rVV10 energies over the monoclinic's within 2.1 meV per cation of VASP's, and within 3.5%."], "thickness_at_the_crystal's_density_nm": 1.45, "r²SCAN+rVV10_phase": "Of the 162 bonds that its middle has as cut, it has broken 0, and it has made 0 new. As vectors they lie 0.04 Å from the crystal's. The coordination there is 6.9. So it keeps its phase.", "energies": {"about": "The film's energy over that of its crystal and the gases, for the area of its two faces, so it's their mean. The cell takes up 6 H2O, as free molecules at 0 K.", "surface_energy_J_per_m2": {"r²SCAN+rVV10": 0.714, "r²SCAN": 0.539, "PBEsol": 0.504, "LDA": 0.514, "one-shot HSE06": 0.49, "spread_as_percent_of_the_main_value": 31}, "the_compound's_usual_phase": "monoclinic (P2₁/c)", "the_film's_energy_over_that_phase's_crystal_and_the_gases_meV_per_cation": {"r²SCAN+rVV10": 225.5, "r²SCAN": 196.4, "PBEsol": 184.6, "LDA": 173.9, "one-shot HSE06": 195.3}, "its_own_crystal's_part_of_that_meV_per_cation": {"r²SCAN+rVV10": 24.0, "r²SCAN": 44.1, "PBEsol": 42.3, "LDA": 28.9, "one-shot HSE06": 56.9}, "coverage": "4.15 × (H2O taken up) per nm²", "energy_of_the_change_from_the_bare_film_eV": {"for": "each (H2O taken up)", "r²SCAN+rVV10": -1.941, "r²SCAN": -1.77, "PBEsol": -1.652, "LDA": -2.031, "one-shot HSE06": -1.584, "methods_agree_on_the_sign": "yes"}}, "r²SCAN+rVV10_stress": {"about": "The film's stress beyond its crystal's, as the mean of its two faces. It's positive where a face would shrink, and x is along the cell's first axis.", "surface_stress_N_per_m": {"xx": 2.26, "yy": -0.72, "xy": -0.36}}, "levels_eV": {"the_top's_vacuum_over_the_bottom's": {"r²SCAN+rVV10": 0.01, "r²SCAN": 0.01, "PBEsol": 0.01, "LDA": 0.01}, "about_the_edges": "Against the vacuum beside each face. The film's own edges are its last filled and first empty levels, wherever in the film they lie. The crystal's edges are those of the bulk, placed by the mean potential at the middle layers' cations, so they leave out surface states and confinement.", "the_film's_own_edges": {"r²SCAN+rVV10": {"top": {"ionisation_energy": 6.83, "electron_affinity": 2.02}, "bottom": {"ionisation_energy": 6.82, "electron_affinity": 2.02}, "gap": 4.8}, "one-shot HSE06": {"top": {"ionisation_energy": 7.59, "electron_affinity": 1.54}, "bottom": {"ionisation_energy": 7.59, "electron_affinity": 1.54}, "gap": 6.05}}, "the_crystal's_edges": {"r²SCAN+rVV10": {"top": {"ionisation_energy": 6.89, "electron_affinity": 2.08}, "bottom": {"ionisation_energy": 6.89, "electron_affinity": 2.07}, "gap": 4.82}, "one-shot HSE06": {"top": {"ionisation_energy": 7.65, "electron_affinity": 1.59}, "bottom": {"ionisation_energy": 7.64, "electron_affinity": 1.58}, "gap": 6.06}}, "change_in_the_crystal's_ionisation_energy_from_the_bare_film_as_the_faces'_mean": {"r²SCAN+rVV10": -0.38, "one-shot HSE06": -0.37, "methods_agree_on_the_sign": "yes"}}, "r²SCAN+rVV10_structure": {"about": "Coordinations are Hoppe's effective ones, with their weighted bond lengths. An anion's charge is Bader's, with its hydrogens'. A face's anions are those down to 1.2 Å under its outer layer of cations.", "space_group_within_0.05_A": "P-1", "its_cut_leaves_two_like_faces": true, "the_crystal": {"coordination": 6.9, "bond_A": 2.132, "bader_charge_e": 2.66, "anions": ["8 O on 3 cations at 2.10 Å, -1.33 e", "8 O on 4 cations at 2.17 Å, -1.34 e"]}, "layers_of_cations_from_the_top": {"coordination": [5.8, 6.9, 6.9, 6.9, 6.9, 6.9, 6.9, 5.8], "bond_A": [2.088, 2.133, 2.131, 2.133, 2.133, 2.131, 2.133, 2.088], "bader_charge_e": [2.64, 2.66, 2.66, 2.66, 2.66, 2.66, 2.66, 2.64]}, "spacings_between_them_A": [1.735, 1.853, 1.798, 1.825, 1.798, 1.853, 1.736], "their_changes_from_the_crystal's_percent": [-4.3, 2.2, -0.8, 0.7, -0.8, 2.2, -4.2], "each_face's_anions_and_any_foreign_ones_inside": {"top": ["6 O on 3 cations at 2.12 Å, -1.31 e", "3 OH on 1 cation at 1.98 Å, -0.66 e", "3 OH on 2 cations at 2.16 Å, -0.68 e"], "bottom": ["6 O on 3 cations at 2.12 Å, -1.31 e", "3 OH on 1 cation at 1.98 Å, -0.66 e", "3 OH on 2 cations at 2.16 Å, -0.68 e"]}, "cell_A": [[7.254, 0.0, 0.0], [0.0, 9.976, 0.0], [0.0, 0.0, 32.3]], "fractional_positions": {"H": "0.7128 0.8933 0.7825; 0.7131 0.2752 0.7736; 0.2059 0.7130 0.7504; 0.0236 0.1967 0.7280; 0.4558 0.2148 0.7218; 0.5733 0.6913 0.7197; 0.6276 0.3100 0.2804; 0.7450 0.7863 0.2784; 0.1774 0.8044 0.2721; 0.9952 0.2879 0.2497; 0.4882 0.7268 0.2266; 0.4881 0.1077 0.2175", "O": "0.7925 0.8883 0.7591; 0.6399 0.3206 0.7532; 0.2961 0.7679 0.7367; 0.0184 0.2941 0.7266; 0.0136 0.0225 0.6974; 0.3761 0.2134 0.6973; 0.5108 0.9725 0.6965; 0.6538 0.7037 0.6959; 0.9886 0.5131 0.6954; 0.4848 0.4749 0.6946; 0.0072 0.7841 0.6725; 0.7549 0.2156 0.6688; 0.3660 0.7882 0.6410; 0.7442 0.4790 0.6406; 0.1286 0.2899 0.6404; 0.2425 0.5280 0.6404; 0.7443 0.9838 0.6386; 0.2455 0.0284 0.6373; 0.7393 0.7157 0.6144; 0.4900 0.2902 0.6125; 0.9944 0.9770 0.5858; 0.4979 0.0226 0.5855; 0.8645 0.2110 0.5847; 0.1082 0.7123 0.5845; 0.4791 0.5246 0.5833; 0.9823 0.4768 0.5832; 0.2329 0.2104 0.5561; 0.4854 0.7902 0.5561; 0.7341 0.5240 0.5299; 0.2364 0.4776 0.5288; 0.6032 0.2910 0.5284; 0.8545 0.7908 0.5278; 0.2228 0.9772 0.5271; 0.7254 0.0243 0.5264; 0.2265 0.7108 0.5002; 0.9744 0.2904 0.4999; 0.4755 0.9769 0.4737; 0.9782 0.0240 0.4730; 0.3464 0.2104 0.4723; 0.5977 0.7102 0.4717; 0.9646 0.5236 0.4712; 0.4669 0.4772 0.4702; 0.7155 0.2110 0.4441; 0.9680 0.7908 0.4440; 0.2187 0.5244 0.4169; 0.7219 0.4766 0.4168; 0.0927 0.2889 0.4156; 0.3364 0.7902 0.4154; 0.7031 0.9786 0.4146; 0.2065 0.0242 0.4143; 0.7109 0.7111 0.3876; 0.4617 0.2856 0.3857; 0.9555 0.9728 0.3628; 0.4566 0.0175 0.3615; 0.9585 0.4732 0.3597; 0.0724 0.7113 0.3596; 0.4569 0.5222 0.3595; 0.8350 0.2130 0.3591; 0.4460 0.7855 0.3313; 0.1938 0.2172 0.3276; 0.7162 0.5263 0.3054; 0.2125 0.4882 0.3047; 0.5473 0.2976 0.3042; 0.6902 0.0287 0.3036; 0.8248 0.7878 0.3028; 0.1875 0.9787 0.3027; 0.1826 0.7070 0.2734; 0.9050 0.2330 0.2633; 0.5614 0.6813 0.2470; 0.4088 0.1135 0.2410", "Hf": "0.7622 0.3858 0.7009; 0.7792 0.8942 0.6990; 0.2444 0.8940 0.6903; 0.2230 0.3914 0.6900; 0.5170 0.1147 0.6459; 0.5103 0.6104 0.6444; 0.9727 0.6159 0.6378; 0.9800 0.1148 0.6372; 0.2544 0.3856 0.5878; 0.2594 0.8840 0.5873; 0.7171 0.3843 0.5811; 0.7235 0.8853 0.5797; 0.9958 0.1161 0.5327; 0.0001 0.6159 0.5323; 0.4595 0.1155 0.5249; 0.4639 0.6159 0.5234; 0.7371 0.3853 0.4767; 0.7414 0.8857 0.4752; 0.2009 0.3853 0.4678; 0.2051 0.8852 0.4674; 0.4775 0.1159 0.4204; 0.4839 0.6169 0.4190; 0.9415 0.1172 0.4128; 0.9466 0.6156 0.4123; 0.2210 0.8864 0.3629; 0.2283 0.3853 0.3623; 0.6907 0.3908 0.3557; 0.6840 0.8866 0.3542; 0.9780 0.6098 0.3101; 0.9566 0.1072 0.3098; 0.4219 0.1070 0.3011; 0.4389 0.6155 0.2992"}}, "notes_on_the_results": {"doubts": ["The bare film that its change counts from lies on another cut of the crystal, so that change includes rearranging the film from one cut to the other."]}, "run_times": ["a crystal's r²SCAN+rVV10 relaxation in VASP, with steps from PET-MAD, 2 runs (12 to 24 atoms): 473 to 482 s each on 16 vCPUs (AMD EPYC).", "a search of the faces with the learned potential PET-MAD, 10 runs (96 to 114 atoms): 235 to 1,022 s each on 16 vCPUs (AMD EPYC, Intel Xeon).", "a film's r²SCAN+rVV10 relaxation in VASP, with steps from PET-MAD, 7 runs (96 atoms): 886 to 1,540 s each on 16 vCPUs (AMD EPYC, Intel Xeon).", "a film's r²SCAN+rVV10 relaxation in VASP, with steps from PET-MAD, 3 runs (114 atoms): 821 to 1,641 s each on 32 vCPUs (AMD EPYC, Intel Xeon).", "relaxations with the learned potential PET-MAD, 6 runs (96 to 114 atoms): 49 to 97 s each on 8 vCPUs (AMD EPYC, Intel Xeon).", "a film's single points in VASP, in r²SCAN+rVV10, r²SCAN, PBEsol and the LDA, with Bader's charges by critic2 (114 atoms): 1,604 s on 32 vCPUs (Intel Xeon).", "a film's one-shot HSE06 single point in VASP, after one in r²SCAN+rVV10, 2 runs (96 to 114 atoms): 2,549 to 3,553 s each on 32 vCPUs (AMD EPYC).", "a crystal's single points in VASP, in r²SCAN+rVV10, r²SCAN, PBEsol and the LDA, with Bader's charges by critic2 (24 atoms): 398 s on 8 vCPUs (AMD EPYC).", "a crystal's one-shot HSE06 single point in VASP, after one in r²SCAN+rVV10, 2 runs (24 atoms): 238 to 524 s each on 16 vCPUs (AMD EPYC, Intel Xeon).", "a crystal's single points in VASP, in r²SCAN+rVV10, r²SCAN, PBEsol and the LDA, with Bader's charges by critic2, 2 runs (12 to 24 atoms): 176 to 325 s each on 16 vCPUs (AMD EPYC).", "a crystal's one-shot HSE06 single point in VASP, after one in r²SCAN+rVV10 (12 atoms): 135 s on 8 vCPUs (AMD EPYC).", "a film's single points in VASP, in r²SCAN+rVV10, r²SCAN, PBEsol and the LDA, with Bader's charges by critic2 (96 atoms): 1,782 s on 16 vCPUs (Intel Xeon).", "a molecule's r²SCAN+rVV10 relaxation in VASP, and its single points in the other functionals (3 atoms): 457 s on 16 vCPUs (AMD EPYC)."]}